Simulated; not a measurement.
{"material": "amorphous Ti₀.₇Ga₀.₃O₁.₈₅ on 4H-SiC", "family": "amorphous insulators on GaN and silicon carbide", "design": {"channel": "4H-SiC", "host": "Ti", "guest": "Ga", "share": 0.3, "nitrogen": 0}, "what": "band alignment of amorphous Ti₀.₇Ga₀.₃O₁.₈₅ on 4H-SiC(0001)", "method": "The line-up is the mean of 10 stacks in r²SCAN, and the insulator's edges are the median of 6 vibrating cells in dielectric-dependent PBE0. All were quenched with the learned potential PET-MAD. The channel's edges are HSE06's, with spin–orbit coupling. The code is our DFT code, but for the channel's lattice and spin–orbit shift and the permittivity, which are VASP's. The interfaces are abrupt, with no interlayer. A stack has a gap if r²SCAN gives it over 0.3 eV at its one k-point. The others are averaged in, and the barriers are unsound if they are the majority. VASP is version 6.6.1, in our patched build r9 for the channel, and our patched build r10 for the permittivity. Stacks and cells of the glass are tested by their structures, with limits of our own, and those that fail are left out of the means. A stack fails if no chain of bonds leads through its insulator, if it holds a molecule of N₂, or if it partly crystallised. A cell of the glass fails for either of the last two reasons, and also counts as partly crystallised if neighbouring cations' bond-order vectors q₆ overlap by over 0.5 on average. One with a bond between two anions is also run in r²SCAN on 2×2×2 k-points, and fails unless it has a gap of at least 0.5 eV there. Any that fail several tests are counted under only one. The method's own check against measurements was made without these tests. In 1 of the 6 cells of the glass that count, the relaxation stopped with a force of over 0.1 eV/Å left. The largest is 0.46 eV/Å. In 6 of the 6 cells of the glass that count, the conduction edge passes over a different number of empty levels in the snapshot than at rest, so its shift with the vibrations is partly a change of level. PET-MAD gives forces in two ways, as the gradient of its energy and by a quicker direct prediction, which needn't agree with it. The glass alone was quenched with the gradient. The stacks, and the glasses in the method's own check against measurements, were quenched with the direct forces. On average, the middles of the stacks' films are 81% as dense as the glass. The optical permittivity is from r²SCAN in VASP.", "check_against_measurements": {"summary": "Barriers for holes were compared with 18 photoemission values from three groups, mostly of simple oxides on GaN. A change of insulator within one group's values was 0.63 eV off, against 1.03 eV for predicting no change, but among the metal oxides alone it was hardly better than predicting no change. Barriers for electrons failed the same check (1.6 eV off, no better than no change), and oxynitrides, the interface's own dipole and the other properties are unchecked.", "properties": {"barrier for holes": {"bar": "missed, with an error in a change of 0.63 eV, where 0.5 was allowed and predicting no change gives 1.03", "least_change_taken_as_resolved": "0.65 eV"}}, "failed": {"barrier for electrons": "an error in a change of 1.63 eV, against a bar of 0.50 and 1.60 for predicting no change"}}, "known_limit": "Against 12 measured cases on GaN and SiC, ten of this method's conduction edges were within about 0.8 eV, as often high as low. MgO's was about 3 eV too low, and that of an oxide of Al and Ti 1.5 eV too high. So a change in the barrier for electrons between insulators was no better than predicting none.", "caveats": ["By our own rule, a cell is partly crystallised if its cations' strongest Bragg peak is over half a perfect crystal's. Glassy ones have 0.15 to 0.4 of it, and some lie between.", "The hybrid's gaps of these glasses can miss those of real films by about 2 eV either way. Silica's is 9.9 eV against a measured 8.9 (Afanas'ev and Stesmans, 2000), and MgO's barriers on GaN are 2.3 eV for holes and 0.1 for electrons, against a measured 1.2 and 2.8 (Supardan and colleagues, 2019)."], "percent_of_stacks_with_a_gap": 100.0, "channel_gap_ev": 3.137, "values": {"electron_barrier_ev": -0.134, "hole_barrier_ev": 2.043, "insulator_gap_ev": 5.047, "density_g_cm3": 3.751, "optical_permittivity": 4.312}, "standard_errors_of_sampling": {"electron_barrier_ev": 0.094, "hole_barrier_ev": 0.084, "insulator_gap_ev": 0.069, "density_g_cm3": 0.046, "optical_permittivity": 0.024}, "tests_of_the_structures": {"stacks": {"calculated": 10, "passed": 10}, "cells_of_the_glass": {"calculated": 6, "passed": 6}}, "definitions": "The barrier for holes is the channel's valence edge less the insulator's, and that for electrons is the insulator's conduction edge less the channel's. By our own rule, the glass's valence edge passes over one filled level for every 20 anions, which in oxides usually puts it 0.2 to 0.7 eV under the highest, and with nitrogen can put it further. Its conduction edge passes over up to as many empty levels that are spread over fewer than ten atoms.", "run_times": ["r²SCAN and HSE06 on the channel's crystal in our DFT code (8 atoms): 8 s on 16 vCPUs (Intel Xeon).", "melt and quench of the insulator on the channel with PET-MAD, 10 runs (277 atoms): 732 to 2,500 s each on 16 vCPUs (AMD EPYC, Intel Xeon).", "r²SCAN relaxation of the stack in our DFT code, 10 runs (373 atoms): 135 to 520 s each on 16 vCPUs (AMD EPYC, Intel Xeon).", "melt, quench and vibrations of the glass with PET-MAD, on its energy's gradient, 6 runs (114 atoms): 4,845 to 5,196 s each on 4 vCPUs (AMD EPYC).", "r²SCAN relaxation of the glass in our DFT code, 6 runs (114 atoms): 196 to 610 s each on 16 vCPUs (AMD EPYC).", "levels of the glass in our DFT code, once with HSE06 and twice with dielectric-dependent PBE0, 6 runs (114 atoms): 370 to 831 s each on 16 vCPUs (AMD EPYC, Intel Xeon)."]}